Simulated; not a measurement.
{"series": "Wet etching of TaO(OH)₂–OTaO(OH)₂, with 2 further water molecules", "what_changes": "the etchant", "about": "These values are gathered from the members' own records, and the series may have further members that aren't given here. A pair of members is compared in the methods that have both. The methods disagree on it if two put it in opposite orders, each by more than any stated margin, and it's otherwise too close to tell if one is within that margin. Signs are counted likewise. A percentage is null where the mean size is within the margin. Agreement between methods doesn't show that they're right.", "quantities": [{"quantity": "the free-energy barrier at 25 °C, in kJ/mol, as the largest rise from the separate reactants, their complex or an intermediate", "methods_and_checks": ["Each cluster is a free molecule, whose name gives the bond that breaks after a dash, or as atoms 1 and 2 of its SMILES, and one step's rate isn't a film's etch rate. The functionals' values are def2-TZVPD single points by PySCF 2.15.1, in SMD water unless another continuum is named, on B3LYP-D4's structures, which a learned potential proposed, and with B3LYP-D4's vibrations. Any CCSD(T) is Psi4 1.11's DLPNO, with MP2's correction to the basis limit and ωB97M-V's solvation. The separate reactants are the cluster alone, and the etchant with its waters, each at 1 mol/L but for water, which is pure. Every method's barrier is along the path whose top is the lowest found by ωB97M-V, though it may start from a minimum beside that path, and every method's highest free energy is on that same path, which needn't be the lowest by the other methods. These calculations missed their check against measurements. ωB97M-V's barriers are 13 kJ/mol (17%) off on average for molecules in water, and order 49 of 53 clearly different pairs rightly, but its differences are about as far off as the measured ones are large. Against films' etch rates it's 27 kJ/mol (30%) off for Si, Ge and their compounds, and 44 (54%) too low for metals' oxides. It orders only 24 of 35 clear pairs of films rightly, and wrongly makes nitride faster than silica in dilute HF, and Ge slower than Si in H₂O₂.", "A metal starts with at most four neighbours here, fewer than it has in many solids, and so may react far more easily than its film. Its levels include its uptake of water, which is taken to be fast, so they aren't like for like with a nonmetal's. It can take up only the case's own few waters, which it shares with any second metal, so it may still have too few.", {"for": ["OH⁻", "H₃O⁺ (hydrolysis)"], "about": "Water's own path also runs in such a bath, so a barrier above water's doesn't mean that this etchant slows the step."}], "members": [{"member": "water", "note": "Hydrolysis. Its record lists a doubt.", "ωB97M-V": 53.8, "PBE0-D3(BJ)": 47.4, "r²SCAN-D4": 50.7, "LC-ωPBE-D3(BJ)": 54.0, "ωB97M-V in C-PCM": 72.0}, {"member": "OH⁻", "note": "Hydrolysis. Its record lists a doubt.", "ωB97M-V": 50.0, "PBE0-D3(BJ)": 42.8, "r²SCAN-D4": 44.9, "LC-ωPBE-D3(BJ)": 47.9, "ωB97M-V in C-PCM": 65.3}, {"member": "H₃O⁺ (hydrolysis)", "note": "Hydrolysis. Its record lists a doubt.", "ωB97M-V": 55.8, "PBE0-D3(BJ)": 48.4, "r²SCAN-D4": 55.4, "LC-ωPBE-D3(BJ)": 55.6, "ωB97M-V in C-PCM": 85.0}, {"member": "HF", "note": "Binding first. Its record lists a doubt.", "PBE0-D3(BJ)": 62.1, "r²SCAN-D4": 65.7, "LC-ωPBE-D3(BJ)": 67.4, "ωB97M-V in C-PCM": 77.8}, {"member": "F⁻", "note": "Binding first. Its record lists a doubt.", "ωB97M-V": 43.3, "PBE0-D3(BJ)": 36.3, "r²SCAN-D4": 39.1, "LC-ωPBE-D3(BJ)": 40.7, "ωB97M-V in C-PCM": 56.2}, {"member": "HF₂⁻", "note": "Binding first. Its record lists a doubt.", "ωB97M-V": 69.9, "PBE0-D3(BJ)": 63.7, "LC-ωPBE-D3(BJ)": 72.6}, {"member": "H₃PO₄", "note": "Binding first. Its record lists a doubt.", "ωB97M-V": 69.4, "PBE0-D3(BJ)": 64.3, "r²SCAN-D4": 71.3, "LC-ωPBE-D3(BJ)": 71.5, "ωB97M-V in C-PCM": 93.8}]}, {"quantity": "the path's highest free energy above the separate reactants at 25 °C, in kJ/mol", "methods_and_checks": ["Each cluster is a free molecule, whose name gives the bond that breaks after a dash, or as atoms 1 and 2 of its SMILES, and one step's rate isn't a film's etch rate. The functionals' values are def2-TZVPD single points by PySCF 2.15.1, in SMD water unless another continuum is named, on B3LYP-D4's structures, which a learned potential proposed, and with B3LYP-D4's vibrations. Any CCSD(T) is Psi4 1.11's DLPNO, with MP2's correction to the basis limit and ωB97M-V's solvation. The separate reactants are the cluster alone, and the etchant with its waters, each at 1 mol/L but for water, which is pure. Every method's barrier is along the path whose top is the lowest found by ωB97M-V, though it may start from a minimum beside that path, and every method's highest free energy is on that same path, which needn't be the lowest by the other methods. These calculations missed their check against measurements. ωB97M-V's barriers are 13 kJ/mol (17%) off on average for molecules in water, and order 49 of 53 clearly different pairs rightly, but its differences are about as far off as the measured ones are large. Against films' etch rates it's 27 kJ/mol (30%) off for Si, Ge and their compounds, and 44 (54%) too low for metals' oxides. It orders only 24 of 35 clear pairs of films rightly, and wrongly makes nitride faster than silica in dilute HF, and Ge slower than Si in H₂O₂.", "A metal starts with at most four neighbours here, fewer than it has in many solids, and so may react far more easily than its film. Its levels include its uptake of water, which is taken to be fast, so they aren't like for like with a nonmetal's. It can take up only the case's own few waters, which it shares with any second metal, so it may still have too few.", {"for": ["OH⁻", "H₃O⁺ (hydrolysis)"], "about": "Water's own path also runs in such a bath, so a barrier above water's doesn't mean that this etchant slows the step."}], "members": [{"member": "water", "ωB97M-V": -14.0, "PBE0-D3(BJ)": -4.4, "r²SCAN-D4": -20.4, "LC-ωPBE-D3(BJ)": -13.6, "ωB97M-V in C-PCM": -34.4}, {"member": "OH⁻", "ωB97M-V": -75.0, "PBE0-D3(BJ)": -61.4, "r²SCAN-D4": -76.5, "LC-ωPBE-D3(BJ)": -71.9, "ωB97M-V in C-PCM": -107.2}, {"member": "H₃O⁺ (hydrolysis)", "ωB97M-V": -31.6, "PBE0-D3(BJ)": -16.2, "r²SCAN-D4": -24.5, "LC-ωPBE-D3(BJ)": -30.2, "ωB97M-V in C-PCM": -46.7}, {"member": "HF", "ωB97M-V": -32.1, "PBE0-D3(BJ)": -15.8, "r²SCAN-D4": -34.0, "LC-ωPBE-D3(BJ)": -29.9, "ωB97M-V in C-PCM": -51.4}, {"member": "F⁻", "ωB97M-V": -41.2, "PBE0-D3(BJ)": -27.1, "r²SCAN-D4": -46.7, "LC-ωPBE-D3(BJ)": -34.0, "ωB97M-V in C-PCM": -77.0}, {"member": "HF₂⁻", "ωB97M-V": -32.2, "PBE0-D3(BJ)": -16.9, "r²SCAN-D4": -41.1, "LC-ωPBE-D3(BJ)": -29.3, "ωB97M-V in C-PCM": -78.5}, {"member": "H₃PO₄", "ωB97M-V": -49.0, "PBE0-D3(BJ)": -33.0, "r²SCAN-D4": -45.4, "LC-ωPBE-D3(BJ)": -51.3, "ωB97M-V in C-PCM": -68.9}], "agreement": {"margin": 4.0, "all methods": {"on_each_member's_sign": {"agree": 7, "disagree": 0}, "on_each_pair's_order": {"agree": 14, "disagree": 2, "too_close_to_tell": 5}}, "PBE0-D3(BJ) against ωB97M-V": {"on_each_member's_sign": {"agree": 7, "disagree": 0}, "on_each_pair's_order": {"agree": 18, "disagree": 0, "too_close_to_tell": 3}, "mean_difference": 14.3, "mean_absolute_difference_as_percent_of_the_mean_size": 36.5, "mean_absolute_difference_in_changes_between_members_as_percent_of_their_mean_size": 11.5}, "r²SCAN-D4 against ωB97M-V": {"on_each_member's_sign": {"agree": 7, "disagree": 0}, "on_each_pair's_order": {"agree": 17, "disagree": 0, "too_close_to_tell": 4}, "mean_difference": -1.93, "mean_absolute_difference_as_percent_of_the_mean_size": 12.7, "mean_absolute_difference_in_changes_between_members_as_percent_of_their_mean_size": 31.7}, "LC-ωPBE-D3(BJ) against ωB97M-V": {"on_each_member's_sign": {"agree": 7, "disagree": 0}, "on_each_pair's_order": {"agree": 17, "disagree": 0, "too_close_to_tell": 4}, "mean_difference": 2.13, "mean_absolute_difference_as_percent_of_the_mean_size": 7.1, "mean_absolute_difference_in_changes_between_members_as_percent_of_their_mean_size": 15.6}, "ωB97M-V in C-PCM against ωB97M-V": {"on_each_member's_sign": {"agree": 7, "disagree": 0}, "on_each_pair's_order": {"agree": 15, "disagree": 2, "too_close_to_tell": 4}, "mean_difference": -27.0, "mean_absolute_difference_as_percent_of_the_mean_size": 68.7, "mean_absolute_difference_in_changes_between_members_as_percent_of_their_mean_size": 61.2}}}, {"quantity": "the free energy of the whole reaction with the neutral reagent, between separate molecules with no explicit water at 25 °C, in kJ/mol", "methods_and_checks": ["Each cluster is a free molecule, whose name gives the bond that breaks after a dash, or as atoms 1 and 2 of its SMILES, and one step's rate isn't a film's etch rate. The functionals' values are def2-TZVPD single points by PySCF 2.15.1, in SMD water unless another continuum is named, on B3LYP-D4's structures, which a learned potential proposed, and with B3LYP-D4's vibrations. Any CCSD(T) is Psi4 1.11's DLPNO, with MP2's correction to the basis limit and ωB97M-V's solvation. The separate reactants are the cluster alone, and the etchant with its waters, each at 1 mol/L but for water, which is pure.", "Against eight measured equilibria, ωB97M-V's net reactions are 28 kJ/mol (109%) too favourable for the four in which HF replaces a borate's OH, and 6 (47%) off on average for the rest.", {"for": ["HF"], "about": "Against the NBS tables (Wagman et al., J. Phys. Chem. Ref. Data 11, Suppl. 2, 1982), ωB97M-V in SMD hydrates a lone HF 14 kJ/mol (43%) too weakly, and a water 4 kJ/mol (16%) too strongly, which by itself makes the side with HF too high."}], "members": [{"member": "water", "ωB97M-V": 5.1, "PBE0-D3(BJ)": 6.6, "r²SCAN-D4": 5.2, "LC-ωPBE-D3(BJ)": 6.6, "CCSD(T)": 13.6, "ωB97M-V in C-PCM": 5.5}, {"member": "HF", "ωB97M-V": -27.2, "PBE0-D3(BJ)": -24.6, "r²SCAN-D4": -29.8, "LC-ωPBE-D3(BJ)": -27.6, "CCSD(T)": -17.4, "ωB97M-V in C-PCM": -20.1}, {"member": "H₃PO₄", "ωB97M-V": 1.4, "PBE0-D3(BJ)": 2.4, "r²SCAN-D4": 3.5, "LC-ωPBE-D3(BJ)": 0.1, "CCSD(T)": 5.4, "ωB97M-V in C-PCM": 9.5}], "agreement": {"margin": 4.0, "all methods": {"on_each_member's_sign": {"agree": 2, "disagree": 0, "too_close_to_tell": 1}, "on_each_pair's_order": {"agree": 2, "disagree": 0, "too_close_to_tell": 1}}, "PBE0-D3(BJ) against ωB97M-V": {"on_each_member's_sign": {"agree": 2, "disagree": 0, "too_close_to_tell": 1}, "on_each_pair's_order": {"agree": 2, "disagree": 0, "too_close_to_tell": 1}, "mean_difference": 1.7, "mean_absolute_difference_as_percent_of_the_mean_size": 15.1, "mean_absolute_difference_in_changes_between_members_as_percent_of_their_mean_size": 5.0}, "r²SCAN-D4 against ωB97M-V": {"on_each_member's_sign": {"agree": 2, "disagree": 0, "too_close_to_tell": 1}, "on_each_pair's_order": {"agree": 2, "disagree": 0, "too_close_to_tell": 1}, "mean_difference": -0.133, "mean_absolute_difference_as_percent_of_the_mean_size": 14.2, "mean_absolute_difference_in_changes_between_members_as_percent_of_their_mean_size": 14.6}, "LC-ωPBE-D3(BJ) against ωB97M-V": {"on_each_member's_sign": {"agree": 2, "disagree": 0, "too_close_to_tell": 1}, "on_each_pair's_order": {"agree": 2, "disagree": 0, "too_close_to_tell": 1}, "mean_difference": -0.0667, "mean_absolute_difference_as_percent_of_the_mean_size": 9.5, "mean_absolute_difference_in_changes_between_members_as_percent_of_their_mean_size": 8.7}, "CCSD(T) against ωB97M-V": {"on_each_member's_sign": {"agree": 2, "disagree": 0, "too_close_to_tell": 1}, "on_each_pair's_order": {"agree": 2, "disagree": 0, "too_close_to_tell": 1}, "mean_difference": 7.43, "mean_absolute_difference_as_percent_of_the_mean_size": 66.2, "mean_absolute_difference_in_changes_between_members_as_percent_of_their_mean_size": 18.0}, "ωB97M-V in C-PCM against ωB97M-V": {"on_each_member's_sign": {"agree": 2, "disagree": 0, "too_close_to_tell": 1}, "on_each_pair's_order": {"agree": 2, "disagree": 0, "too_close_to_tell": 1}, "mean_difference": 5.2, "mean_absolute_difference_as_percent_of_the_mean_size": 46.3, "mean_absolute_difference_in_changes_between_members_as_percent_of_their_mean_size": 23.8}}}]}